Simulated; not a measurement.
{"guest": "Cu", "face": "Al₃Ta(110)", "about": "Cu in place of Al, from the face inwards. That bears on whether it gathers at the face of a growing film of Al3Ta, or is buried in it. The face was cut from the crystal with a = 3.85, c = 8.55 Å, with Al outermost.", "method": "Plane-wave PAW DFT in VASP 6.6.1, with its usual datasets at 450 eV. rev-vdW-DF2 made the structures, from the proposals of the learned potential PET-MAD. RPBE, BEEF-vdW and r²SCAN+rVV10 are single points on those, with all lengths scaled to each one's own lattice. The face is an ideal one, in a small cell with no other defect, and energies are electronic unless they say otherwise. The slab is Al42Ta12, 10.8 Å thick with its lowest 18 atoms held, in a cell of 0.70 nm² by 24.4 Å. Its k-mesh is 3×3 for structures and 4×4 shifted for energies, which are extrapolated from a Gaussian smearing of 0.2 eV, and have a dipole correction. The slab's runs have no spin, and each state was tested for a magnet from one start in rev-vdW-DF2. Against rev-vdW-DF2's, lengths are +0.9% in RPBE, +0.2% in BEEF-vdW, -0.5% in r²SCAN+rVV10. The guest is counted from solid Cu, and the atom that it replaces from solid Al, which needn't be in equilibrium with this compound.", "search": "One Al atom was replaced in each of 4 of its planes, which belong to 2 unlike sublattices. Energies are compared within each. At each site, PET-MAD relaxed 32 starts up to 1.5 Å off the site, and DFT the lowest one or two that stayed within 2.4 Å of it and left the other atoms on theirs. Any structure in which whole planes of the film had slid was set aside, even if lower, since these values are for the unfaulted film. The guest may be lower between the atoms, on top of the face, or where a neighbour has filled the site, none of which is sought here, and nor is any barrier.", "known_errors": ["Our check against measurements, mostly quoted ones, had only lone atoms in pure metals, with no halogen and only two on a lattice site. It added the interstitials' zero-point energies. For the deepest H's energy against the enthalpy of solution in the bulk, in 14 cases (H), rev-vdW-DF2 was off by a mean 0.11 eV (24% of their mean size), and by 21% in the changes between them, which met our mark. The first figure is 42% in RPBE, 52% in BEEF-vdW and 23% in r²SCAN+rVV10. For the face's state against the deepest, beside the enthalpy of segregation, in 15 cases (C, S, Si and H), rev-vdW-DF2 was off by a mean 0.29 eV (23% of their mean size), and by 56% in the changes between them, which missed our mark. The first figure is 25% in RPBE, 25% in BEEF-vdW and 30% in r²SCAN+rVV10. Those on a lattice site were off by 0.70 eV (50%) and 0.75 eV (79%), against measurements that we had marked beforehand as weak.", "In random samples, the differences between a case's states and tops moved by a mean 0.01 eV (1% of their mean size) and at most 0.10 eV, in 174 cases, with two more k-points each way in rev-vdW-DF2. Lone atoms' formation energies then moved by a mean 0.01 eV (1% of their mean size) and at most 0.14 eV, in 171 cases. The Bader charges' grid wasn't tested.", "Our DFT code, a second code with its own datasets, differed on the energies between states and tops by a mean 0.02 eV (1% of their mean size) and at most 0.14 eV, in 122 cases, and in r²SCAN+rVV10 by a mean 0.02 eV (1% of their mean size) and at most 0.15 eV, in 122 cases. It didn't repeat the formation energies.", "On lattice sites, a larger slab moved those differences in rev-vdW-DF2 by a mean 0.11 eV (13% of their mean size) and at most 0.53 eV, in 18 cases, and the formation energies by a mean 0.09 eV (5% of their mean size) and at most 0.59 eV, in 20 cases.", "Between the atoms, a larger slab moved those differences in rev-vdW-DF2 by a mean 0.08 eV (4% of their mean size) and at most 0.37 eV, in 9 cases, and the formation energies by a mean 0.05 eV (4% of their mean size) and at most 0.20 eV, in 9 cases.", "With three times the starts, on the same potential, 1 of 119 states and 1 of 15 tops were new or over 0.05 eV lower."], "sites": [{"site_under_the_outermost_atoms_Å": 0.0, "sublattice": "A", "the_guest_lies": "in the site", "formation_energy_eV": {"rev-vdW-DF2": 0.49, "RPBE": 0.4, "BEEF-vdW": 0.44, "r²SCAN+rVV10": 0.66, "range": "0.26 eV, 52% of their mean size", "signs": "agree"}, "energy_over_that_at_5.3_Å_eV": {"rev-vdW-DF2": 0.0, "RPBE": -0.07, "BEEF-vdW": -0.1, "r²SCAN+rVV10": 0.03, "range": "0.13 eV, of values near zero", "signs": "too near zero to tell"}, "in_rev-vdW-DF2": {"move_off_the_site_Å": 0.14, "height_over_the_clean_face's_outermost_atoms_Å": -0.14, "nearest_neighbours_Å": {"Al": [2.45, 2.62, 2.62, 2.62, 2.62], "Ta": [2.82, 2.82]}, "bader_charge_e": -0.94, "largest_move_of_a_film_atom_Å": 0.12, "it_and_its_neighbours_Å": "Cu 0.00 0.00 -0.14; Al 0.00 0.00 -2.60; Al 2.08 1.33 -1.02; Al -2.08 -1.33 -1.02; Al -0.05 2.62 0.01; Al 0.06 -2.62 0.01; Ta 2.18 -1.39 -1.27; Ta -2.18 1.39 -1.27"}}, {"site_under_the_outermost_atoms_Å": 1.1, "sublattice": "B", "the_guest_lies": "in the site", "formation_energy_eV": {"rev-vdW-DF2": 0.76, "RPBE": 0.71, "BEEF-vdW": 0.76, "r²SCAN+rVV10": 0.92, "range": "0.21 eV, 27% of their mean size", "signs": "agree"}, "energy_over_that_at_4.0_Å_eV": {"rev-vdW-DF2": 0.12, "RPBE": 0.11, "BEEF-vdW": 0.1, "r²SCAN+rVV10": 0.14, "range": "0.04 eV, 34% of their mean size", "signs": "agree"}, "in_rev-vdW-DF2": {"move_off_the_site_Å": 0.05, "height_over_the_clean_face's_outermost_atoms_Å": -1.0, "nearest_neighbours_Å": {"Al": [2.62, 2.62, 2.62, 2.62, 2.99, 2.99, 2.99, 2.99], "Ta": [2.78, 2.78, 3.0]}, "bader_charge_e": -0.73, "largest_move_of_a_film_atom_Å": 0.11, "it_and_its_neighbours_Å": "Cu 0.00 0.00 -1.00; Al 2.04 -1.33 -0.03; Al 2.04 1.33 -0.03; Al -2.04 -1.33 -0.03; Al -2.04 1.33 -0.03; Ta 0.00 -2.77 -1.25; Ta 0.00 2.77 -1.25; Al -2.11 1.35 -2.64; Al -2.11 -1.35 -2.64; Al 2.11 1.35 -2.64; Al 2.11 -1.35 -2.64; Ta 0.00 0.00 -4.00"}}, {"site_under_the_outermost_atoms_Å": 4.0, "sublattice": "B", "the_guest_lies": "in the site", "formation_energy_eV": {"rev-vdW-DF2": 0.63, "RPBE": 0.6, "BEEF-vdW": 0.65, "r²SCAN+rVV10": 0.78, "range": "0.18 eV, 27% of their mean size", "signs": "agree"}, "in_rev-vdW-DF2": {"move_off_the_site_Å": 0.04, "height_over_the_clean_face's_outermost_atoms_Å": -3.93, "nearest_neighbours_Å": {"Ta": [2.71, 2.75, 2.75, 2.77], "Al": [2.77, 2.77, 2.79, 2.79, 2.85, 2.85, 2.86, 2.86]}, "bader_charge_e": -0.71, "largest_move_of_a_film_atom_Å": 0.06, "it_and_its_neighbours_Å": "Cu 0.00 0.00 -3.93; Ta -0.01 0.00 -1.22; Ta -0.01 -2.75 -3.99; Ta -0.01 2.75 -3.99; Ta -0.01 0.00 -6.70; Al 2.08 1.35 -2.67; Al 2.08 -1.35 -2.67; Al -2.10 1.35 -2.67; Al -2.10 -1.35 -2.67; Al 2.08 -1.34 -5.33; Al 2.08 1.34 -5.33; Al -2.10 -1.34 -5.33; Al -2.10 1.34 -5.33"}}, {"site_under_the_outermost_atoms_Å": 5.3, "sublattice": "A", "the_guest_lies": "in the site", "formation_energy_eV": {"rev-vdW-DF2": 0.5, "RPBE": 0.47, "BEEF-vdW": 0.54, "r²SCAN+rVV10": 0.63, "range": "0.16 eV, 30% of their mean size", "signs": "agree"}, "in_rev-vdW-DF2": {"move_off_the_site_Å": 0.04, "height_over_the_clean_face's_outermost_atoms_Å": -5.38, "nearest_neighbours_Å": {"Al": [2.62, 2.65, 2.65, 2.68, 2.76, 2.76, 2.81, 2.81], "Ta": [2.89, 2.89, 2.93, 2.93]}, "bader_charge_e": -0.88, "largest_move_of_a_film_atom_Å": 0.12, "it_and_its_neighbours_Å": "Cu 0.00 0.00 -5.38; Al 0.00 0.00 -2.76; Al 0.00 -2.65 -5.35; Al 0.00 2.65 -5.35; Al 0.00 0.00 -8.07; Al -2.04 1.33 -6.68; Al 2.04 -1.33 -6.68; Al -2.06 -1.33 -4.02; Al 2.06 1.33 -4.02; Ta -2.16 -1.38 -6.71; Ta 2.16 1.38 -6.71; Ta 2.16 -1.38 -3.98; Ta -2.16 1.38 -3.98"}}], "run_times": ["rev-vdW-DF2 single points on a crystal at several volumes in VASP, 3 runs (1 to 4 atoms): 364 to 444 s each on 16 vCPUs (AMD EPYC).", "RPBE single points on a crystal at several volumes in VASP, 3 runs (1 to 4 atoms): 19 to 73 s each on 16 vCPUs (AMD EPYC).", "BEEF-vdW single points on a crystal at several volumes in VASP, 3 runs (1 to 4 atoms): 333 to 571 s each on 16 vCPUs (AMD EPYC).", "r²SCAN+rVV10 single points on a crystal at several volumes in VASP, 3 runs (1 to 4 atoms): 81 to 232 s each on 16 vCPUs (AMD EPYC).", "a search with the learned potential PET-MAD, 5 runs (54 atoms): 31 to 43 s each on 16 vCPUs (AMD EPYC, Intel Xeon).", "rev-vdW-DF2 relaxation of a slab in VASP, with the learned potential PET-MAD choosing the steps, 6 runs (54 atoms): 289 to 472 s each on 16 vCPUs (AMD EPYC).", "rev-vdW-DF2 single point on a slab in VASP, with Bader's charges by critic2, 5 runs (54 atoms): 312 to 489 s each on 16 vCPUs (AMD EPYC).", "RPBE, BEEF-vdW and r²SCAN+rVV10 single points on a slab in VASP, 5 runs (54 atoms): 1,260 to 1,886 s each on 16 vCPUs (AMD EPYC, Intel Xeon).", "rev-vdW-DF2 test for spin in VASP, 5 runs (54 atoms): 800 to 1,155 s each on 16 vCPUs (AMD EPYC, Intel Xeon)."]}